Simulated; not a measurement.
{"formula": "YNb2Ir2", "space_group": "I4/mmm", "property": "relaxed structure and formation energy", "method": {"name": "r²SCAN", "program": "dft", "known_error": "On alloys and other crystals with few anions or none in our tests, it missed measured formation enthalpies by 0.05 eV per atom and volumes by 1.5% on average. Its competing phases and elements may have used any of our builds. Put on one zero, their energies agreed within 0.13 meV per atom in nine of ten, but about one magnetic run in fifty ended in another state."}, "notes": ["A learned potential took the relaxation's first steps, and DFT finished it. No distortion of lower symmetry was looked for, except any that an order of spins or orbitals brings, so the crystal may be unstable against one.", "The values with spin–orbit coupling rest on a further run, with no atom moved. All the others leave it out.", "The hull is built from a list of measured and predicted phases of these elements, in the same method. Most of those were relaxed by a learned potential and then loosely by DFT, which in a few left the potential's cell as it was.", "In our tests the cohesive energies of 22 transition metals missed by 0.4 eV per atom on average, and a compound carries its elements' errors in proportion.", "The states at the Fermi level are averaged over about 0.1 eV.", "The formation energy is relative to hcp Y (ferromagnetic in r²SCAN, unlike the real metal; the moments lower that metal by about 40 meV per Y atom), bcc Nb and fcc Ir.", "Our list of phases has no other structure of this formula, so none was compared."], "structure": {"cell": {"a": 4.425, "c": 10.454}, "sites": [["Y", "2a", 0, 0, 0], ["Nb", "4d", 0, 0.5, 0.25], ["Ir", "4e", 0, 0, 0.3754]], "relaxed_in": "r²SCAN", "before_relaxation": {"source": "a calculated one from the Alexandria database", "space_group": "I4/mmm", "cell": {"a": 4.448, "c": 10.486}, "sites": [["Y", "2a", 0, 0, 0], ["Nb", "4d", 0, 0.5, 0.25], ["Ir", "4e", 0, 0, 0.3758]]}}, "values": {"formation_energy_eV_per_atom": -0.647, "energy_above_hull_meV_per_atom": 69, "cohesive_energy_eV_per_atom": 6.89, "band_gap_eV": 0.0, "states_at_fermi_level_per_eV_per_atom": 0.64, "unenhanced_sommerfeld_coefficient_mJ_per_K2_per_mol_of_atoms": 1.52, "density_g_per_cm3": 10.7, "volume_Å3_per_atom": 20.47, "magnetic_order": "none", "formation_energy_with_spin_orbit_eV_per_atom": -0.652, "band_gap_with_spin_orbit_eV": 0.0, "states_at_fermi_level_with_spin_orbit_per_eV_per_atom": 0.65, "dimensions_of_bonding": 3, "is_polar": false, "nearest_neighbours_Å": {"Nb–Ir": 2.57, "Y–Ir": 3.39}, "neighbours": {"Y": "8 Ir at 3.39 Å and 8 Nb at 3.42 Å", "Nb": "4 Ir at 2.57 Å, 4 Nb at 3.13 Å and 4 Y at 3.42 Å [distorted cuboctahedron]", "Ir": "4 Nb at 2.57 Å, 1 Ir at 2.61 Å and 4 Y at 3.39 Å"}, "lowest_mixture_of_other_formulas": [{"formula": "Y2NbIr3", "space_group": "P6_3/mmc", "share_of_atoms": 0.6, "formation_energy_eV_per_atom": -0.868, "structure_is_by_analogy": true}, {"formula": "Nb3Ir", "space_group": "Pm-3n", "share_of_atoms": 0.4, "formation_energy_eV_per_atom": -0.487, "structure_is_from": "the Materials Project"}], "energy_above_that_mixture_meV_per_atom": 69}, "notes_on_the_results": {"notes": ["No lower state came from starting with parallel or opposed spins."]}, "run_times": {"relaxation_and_ground_state": ["The learned potential PET-MAD, first guess at the structure, which DFT may not use (5 atoms): 15 s on 4 vCPUs (AMD EPYC).", "r²SCAN single point, 11 runs: from 4 s (5 atoms, 400 k-points, light settings) to 36 s (10 atoms, 216 k-points, spin-polarised, light settings) on 4 vCPUs, summing to 2.4 min.", "r²SCAN single point (10 atoms, 256 k-points, spin-polarised, light settings): 13 s on 16 vCPUs (AMD EPYC).", "r²SCAN relaxation, 2 runs (5 atoms): 9 s (864 k-points, 4 steps) and 18 s (400 k-points, 6 steps) on 4 vCPUs.", "r²SCAN single point with band energies (5 atoms, 512 k-points, bands at 199 k-points): 27 s on 4 vCPUs (Intel Xeon).", "r²SCAN single point with density of states (5 atoms, 243 k-points, 1,944-point k-mesh for the density of states): 21 s on 4 vCPUs (Intel Xeon).", "r²SCAN+SOC single point with density of states (5 atoms, 243 k-points, 1,944-point k-mesh for the density of states): 20 s on 16 vCPUs (Intel Xeon).", "Together these used 24 vCPU-minutes."]}}